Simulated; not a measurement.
{"formula": "C6H7IO3", "space_group": "P2_1", "property": "orbital make-up of the electronic states", "method": {"name": "r²SCAN+rVV10, with Löwdin's projections of the states", "program": "our DFT code", "known_error": "In our tests on 61 crystals, our DFT code and VASP agreed within 0.05 eV on a centre and 1 point on a share nine times in ten, but another choice of orbitals often changes a share by 10 to 60% of itself, and typically moves a centre by 0.1 eV, or by 0.3 for an early metal's d and 0.7 for a metal's p."}, "notes": ["Our DFT code projects the states on free atoms' orbitals, made orthogonal by Löwdin's method, and our own script averages over energy, so counts and shares are approximate.", "A shell's centre is the mean energy of the middle 80% of its filled states, over all its element's atoms, and its marks are the means around their 10% and 90% points. Its count includes its share of the bonds, so a formally empty shell has one too.", "What a shell has below the lowest energy that is counted, as in the 2s bands of N, O and F, is left out, so its count can be short.", "Energies are from the valence-band top, and states are counted down to −12 eV. A shell may have gaps between its marks, so its centre is a mean and needn't be a level. Weight in a distant band can pull a mark far out, and the centre too.", "The shares of the highest filled and the lowest empty state are means over any states that are degenerate with them. Those within 0.3 eV can differ, since a flatter band nearby can outweigh that state.", "The rest of the states lies in shells that aren't named, such as most elements' outer s, or in no orbital, as between the atoms.", "These states are calculated without spin–orbit coupling, which would split I 5p.", "The remaining notes are on the crystal's structure and ground state.", "In a crystal of molecules, the gap in r²SCAN+rVV10 was typically 35 to 45% narrower than by G₀W₀ in our tests."], "structure": {"cell": {"a": 6.2, "b": 7.218, "c": 8.13, "beta": 100.29}, "sites": [["C", "2a", 0.0046, 0, 0.2349], ["C", "2a", 0.1018, 0.9335, 0.4116], ["C", "2a", 0.1705, 0.9791, 0.1189], ["C", "2a", 0.3184, 0.0297, 0.4706], ["C", "2a", 0.3894, 0.0641, 0.1869], ["C", "2a", 0.4529, 0.0824, 0.3665], ["H", "2a", 0.0266, 0.3654, 0.3957], ["H", "2a", 0.1066, 0.0366, -0.0044], ["H", "2a", 0.1375, 0.7845, 0.4019], ["H", "2a", 0.1392, 0.4142, 0.8102], ["H", "2a", 0.2194, 0.6904, 0.8109], ["H", "2a", 0.2004, 0.8312, 0.1003], ["H", "2a", 0.3858, 0.6381, 0.5874], ["O", "2a", 0.0528, 0.4596, 0.4836], ["O", "2a", 0.0629, 0.6883, 0.7611], ["O", "2a", 0.4853, 0.6153, 0.907], ["I", "2a", 0.4129, 0.0702, 0.7276]], "relaxed_in": "r²SCAN+rVV10", "starting_structure": "a measured one from the Crystallography Open Database"}, "values": {"filled_shells": {"C 2p": {"electrons_per_atom": 2.6, "centre_eV": -5.1, "lower_mark_eV": -9.0, "upper_mark_eV": -1.3}, "H 1s": {"electrons_per_atom": 0.6, "centre_eV": -5.51, "lower_mark_eV": -9.1, "upper_mark_eV": -2.1}, "O 2p": {"electrons_per_atom": 4.7, "centre_eV": -3.65, "lower_mark_eV": -7.9, "upper_mark_eV": -0.7}, "I 5p": {"electrons_per_atom": 4.8, "centre_eV": -1.37, "lower_mark_eV": -4.4, "upper_mark_eV": -0.3}}, "shares_within_0.3_eV_of_the_valence_band_top_percent": {"I 5p": 48, "C 2p": 25, "O 2p": 23, "H 1s": 2, "the rest": 2}, "shares_within_0.3_eV_of_the_conduction_band_bottom_percent": {"C 2p": 68, "O 2p": 18, "H 1s": 5, "I 5p": 4, "the rest": 4}, "shares_of_the_highest_filled_state_percent": {"I 5p": 63, "C 2p": 29, "O 2p": 7, "H 1s": 1, "the rest": 1}, "shares_of_the_lowest_empty_state_percent": {"C 2p": 68, "O 2p": 21, "H 1s": 5, "I 5p": 2, "the rest": 4}}, "ground_state": {"method": "r²SCAN+rVV10", "program": "our DFT code", "energy_above_hull_meV_per_atom": 261, "magnetic_order": "none"}, "notes_on_the_results": {"notes": ["The remaining notes are on the crystal's structure and ground state.", "Its volume ends 8% smaller than in the measured structure from which it began. The calculation leaves out thermal and zero-point expansion."]}, "run_times": {"this_property": ["Our DFT code, r²SCAN+rVV10 single point with density of states (34 atoms, 4×4×4 k-mesh, 504-point k-mesh for the density of states): 84 s on 16 vCPUs (AMD EPYC)."]}}